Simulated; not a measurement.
{"formula": "AcCoIO6", "space_group": "P312", "property": "orbital make-up of the electronic states", "method": {"name": "r²SCAN, with Löwdin's projections of the states", "program": "our DFT code", "known_error": "In our tests on 61 crystals, our DFT code and VASP agreed within 0.05 eV on a centre and 1 point on a share nine times in ten, but another choice of orbitals often changes a share by 10 to 60% of itself, and typically moves a centre by 0.1 eV, or by 0.3 for an early metal's d and 0.7 for a metal's p."}, "notes": ["Our DFT code projects the states on free atoms' orbitals, made orthogonal by Löwdin's method, and our own script averages over energy, so counts and shares are approximate.", "A shell's centre is the mean energy of the middle 80% of its filled states, over all its element's atoms, and its marks are the means around their 10% and 90% points. Its count includes its share of the bonds, so a formally empty shell has one too.", "What a shell has below the lowest energy that is counted, as in the 2s bands of N, O and F, is left out, so its count can be short.", "Energies are from the valence-band top, and states are counted down to −12 eV. A shell may have gaps between its marks, so its centre is a mean and needn't be a level. Weight in a distant band can pull a mark far out, and the centre too.", "The shares of the highest filled and the lowest empty state are means over any states that are degenerate with them. Those within 0.3 eV can differ, since a flatter band nearby can outweigh that state.", "The rest of the states lies in shells that aren't named, such as most elements' outer s, or in no orbital, as between the atoms. At the lowest empty state it is so large that the named shells are a poor description. Most metals' empty p shells aren't projected on, so their neighbours' counts and shares take in part of that weight.", "The d shell of Ac is wide enough to take in part of the neighbours' states, so its weight in the filled states can be too high.", "The f shell of Ac is empty in the free atom, so its count is mixed in from other states, and its weight in the filled states depends much on the projection.", "These states are calculated without spin–orbit coupling, which would split I 5p.", "The remaining notes are on the crystal's structure and ground state.", "r²SCAN can choose the wrong magnetic order, or give one to a crystal that really has none."], "caution": "The crystal's structure or ground state is in some doubt; see the notes after the results.", "values": {"filled_shells": {"Co 3d": {"electrons_per_atom": 7.2, "centre_eV": -2.05, "lower_mark_eV": -5.1, "upper_mark_eV": -0.1}, "Ac 6d": {"electrons_per_atom": 0.9, "centre_eV": -4.78, "lower_mark_eV": -7.9, "upper_mark_eV": -2.6}, "Ac 5f": {"electrons_per_atom": 0.4, "centre_eV": -4.16, "lower_mark_eV": -7.3, "upper_mark_eV": -2.3}, "I 5p": {"electrons_per_atom": 1.4, "centre_eV": -7.85, "lower_mark_eV": -8.1, "upper_mark_eV": -6.8}, "O 2p": {"electrons_per_atom": 4.8, "centre_eV": -4.17, "lower_mark_eV": -7.2, "upper_mark_eV": -2.3}}, "shares_within_0.3_eV_of_the_valence_band_top_percent": {"Co 3d": 86, "O 2p": 11, "the rest": 2}, "shares_within_0.3_eV_of_the_conduction_band_bottom_percent": {"Co 3d": 60, "O 2p": 21, "Ac 6d": 3, "Ac 5f": 1, "the rest": 15}, "shares_of_the_highest_filled_state_percent": {"Co 3d": 86, "O 2p": 12, "I 5p": 1, "the rest": 1}, "shares_of_the_lowest_empty_state_percent": {"O 2p": 32, "Co 3d": 18, "Ac 5f": 2, "Ac 6d": 1, "the rest": 46}}, "structure": {"cell": {"a": 5.275, "c": 5.319}, "sites": [["Co", "1a", 0, 0, 0], ["Ac", "1d", "1/3", "2/3", 0.5], ["I", "1e", "2/3", "1/3", 0], ["O", "6l", 0.3599, 0.0553, 0.7958]], "relaxed_in": "r²SCAN", "starting_structure": "a calculated one from the Alexandria database"}, "ground_state": {"method": "r²SCAN", "program": "our DFT code", "energy_above_hull_meV_per_atom": 22, "magnetic_order": "antiferromagnetic"}, "notes_on_the_results": {"notes": ["The remaining notes are on the crystal's structure and ground state.", "In its magnetic order, a distortion strains the crystal by up to 0.4% and shifts atoms by up to 0.02 Å, which is averaged out in the structure that is given.", "Without a U, the gap in r²SCAN of a compound with moments on an open d shell can be several times too narrow."]}, "run_times": {"this_property": ["Our DFT code, r²SCAN single point with density of states (36 atoms, 48 k-points, 384-point k-mesh for the density of states, spin-polarised): 8.9 min on 16 vCPUs (Intel Xeon)."]}}